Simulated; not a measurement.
{"formula": "NiAu2F8", "space_group": "C2", "property": "relaxed structure and formation energy", "method": {"name": "r²SCAN+U+rVV10 (U = 2.4 eV on Ni)", "program": "our DFT code", "known_error": "On oxides and halides with a U in our tests, it missed measured formation enthalpies by 0.03 eV per atom and volumes by 2% on average; but in 131 F-rich crystals, r²SCAN+rVV10, mostly without a U, made every volume smaller than the measured one, by 6% on average. Its competing phases and elements may have used any of our builds. Put on one zero, their energies agreed within 0.13 meV per atom in nine of ten, but about one magnetic run in fifty ended in another state."}, "notes": ["A learned potential took the relaxation's first steps, and DFT finished it. No distortion of lower symmetry was looked for, except any that an order of spins or orbitals brings, so the crystal may be unstable against one.", "The values with spin–orbit coupling rest on a further run, with no atom moved and the spins started along c. All the others leave it out. In our tests on six compounds, our DFT code and VASP differed by 0.01 eV per atom on average in the coupling's effect on the formation energy.", "The hull is built from a list of measured and predicted phases of these elements, in the same method. Most of those were relaxed by a learned potential and then loosely by DFT, which in a few left the potential's cell as it was.", "The energies of the metals with a U, and of O₂, F₂ and Cl₂, each have a shift that is fitted to measured formation enthalpies.", "In our tests on fluorides of Cr and Co, the method favoured the metal's higher valence by about 0.2 eV per metal atom, which bears on the energy above the hull.", "A label such as F1 counts that element's sites, in the structure's order.", "The formation energy is relative to Ni's fitted energy, fcc Au and F₂'s fitted energy.", "Its gap is called direct or indirect in the zone of the magnetic cell, which is twice as large as the crystal's primitive cell and folds its bands.", "In our tests on five chlorides and bromides, the gap in r²SCAN with a U was up to 1.5 eV too narrow. We have tested no fluoride, whose gap may be several eV too narrow.", "With spin–orbit coupling a gap in r²SCAN+U+rVV10 is usually too narrow, so it needn't be nearer the real one than the gap without.", "r²SCAN+U+rVV10 can choose the wrong magnetic order, or give one to a crystal that really has none."], "values": {"formation_energy_eV_per_atom": -1.438, "energy_above_hull_meV_per_atom": 48, "band_gap_eV": 2.35, "gap_is_direct": false, "least_direct_gap_eV": 2.41, "density_g_per_cm3": 6.61, "volume_Å3_per_atom": 13.8, "magnetic_order": "antiferromagnetic", "kind_of_order_is_decided_in_this_method": true, "net_moment_μB_per_formula_unit": 0.0, "formation_energy_with_spin_orbit_eV_per_atom": -1.458, "band_gap_with_spin_orbit_eV": 2.16, "dimensions_of_bonding": 2, "is_polar": true, "nearest_neighbours_Å": {"Au–F": 1.91, "Ni–F": 1.98}, "neighbours": {"Ni": "6 F (2 at 1.98, 2 at 2.01 and 2 at 2.08 Å)", "Au": "6 F (4 at 1.91 to 1.98 and 2 at 2.77 to 2.79 Å) [AuF₄ square, angles 85 to 96°; 1 more F at 2.92 Å]", "F1": "1 Au at 1.92 Å and 1 Ni at 1.98 Å (Au–F–Ni 123°)", "F2": "1 Au at 1.98 Å and 1 Ni at 2.01 Å (Au–F–Ni 150°)", "F3": "1 Au at 1.94 Å and 1 Ni at 2.08 Å (Au–F–Ni 129°)", "F4": "3 Au (1 at 1.91, 1 at 2.77 and 1 at 2.79 Å)"}, "shortest_distances_of_other_pairs_Å": {"Ni–Au": 3.43, "Au–Au": 3.79}, "lowest_mixture_of_other_formulas": [{"formula": "AuF3", "space_group": "P6_122", "share_of_atoms": 0.727, "formation_energy_eV_per_atom": -1.131, "structure_is_from": "the Materials Project"}, {"formula": "NiF2", "space_group": "P4_2/mnm", "share_of_atoms": 0.273, "formation_energy_eV_per_atom": -2.294, "structure_is_from": "the Materials Project"}], "energy_above_that_mixture_meV_per_atom": 10}, "measured": ["Measured on NiAu2F8 (P21/c): volume 13.70 Å³/atom (diffraction).", "Measured on NiAu2F8 (P21/c): volume 13.89 Å³/atom (diffraction)."], "structure": {"cell": {"a": 11.191, "b": 5.324, "c": 5.1, "beta": 92.6}, "sites": [["Ni", "2a", 0, 0, 0], ["Au", "4c", 0.1894, 0.4461, 0.7652], ["F", "4c", 0.0408, 0.2647, 0.7454], ["F", "4c", 0.0924, 0.7566, 0.7872], ["F", "4c", 0.1559, 0.1103, 0.2077], ["F", "4c", 0.221, 0.6434, 0.2714]], "relaxed_in": "r²SCAN+U+rVV10 (U = 2.4 eV on Ni)", "before_relaxation": {"source": "a calculated one from the Alexandria database", "space_group": "C2", "cell": {"a": 11.375, "b": 5.478, "c": 5.261, "beta": 90.72}, "sites": [["Ni", "2a", 0, 0, 0], ["Au", "4c", 0.1906, 0.4471, 0.7697], ["F", "4c", 0.043, 0.2624, 0.747], ["F", "4c", 0.0928, 0.7539, 0.7948], ["F", "4c", 0.1548, 0.1101, 0.2002], ["F", "4c", 0.2192, 0.649, 0.2754]]}}, "notes_on_the_results": {"notes": ["The lowest orders that were compared lie within 1 meV per magnetic atom of each other, so in this method the crystal would order only below about 10 K, if at all, unless other pairs of spins couple more strongly.", "Through its 6 F, Ni shares corners with 6 Au. Through its 6 F, Au shares corners with 3 Ni and 6 Au (Au–F–Au 106 to 133°).", "The strongest bonds, judged by their lengths, form layers, and the shortest contact between those is F–F at 2.63 Å.", "The crystal lies 48 meV per atom above another structure of this formula, a measured one (COD 1510404) in space group P2_1/c. That structure has a formation energy of −1.486 eV per atom and 13.2 Å³ per atom, and is listed with 22 atoms in its primitive cell. On its own mesh of k-points, that structure's gap is 2.3 eV in r²SCAN+U+rVV10 (a full calculation may find another magnetic order, and a gap that differs by about 1 eV).", "Occupations of the d shells' natural orbitals, out of 1 for each spin, with U = 2.4 eV on Ni: Ni, majority 1.00 × 3, 0.99 × 2 and minority 1.00 × 2, 0.99, 0.10, 0.08."]}, "run_times": {"relaxation_and_ground_state": ["The learned potential PET-OMat, first guess at the structure, which DFT may not use (11 atoms): 8 s on 4 vCPUs (Intel Xeon).", "Our DFT code, r²SCAN+U+rVV10 single point, 6 runs (11 atoms): from 10 s (72 k-points, light settings) to 19 s (50 k-points, spin-polarised) on 4 vCPUs (AMD EPYC), summing to 91 s.", "Our DFT code, r²SCAN+U+rVV10 single point, 5 runs (22 atoms, 36 k-points, spin-polarised, light settings): 10 to 17 s each on 16 vCPUs (AMD EPYC), summing to 69 s.", "Our DFT code, r²SCAN+U+rVV10 relaxation, 5 runs (spin-polarised): from 9 s (11 atoms, 72 k-points, 2 steps) to 30 s (22 atoms, 144 k-points, 2 steps) on 16 vCPUs (AMD EPYC), summing to 96 s.", "Our DFT code, r²SCAN+U+rVV10 single point with band energies, 3 runs (22 atoms, spin-polarised): from 14 s (24 k-points, bands at 13 k-points) to 45 s (144 k-points, bands at 85 k-points) on 16 vCPUs (AMD EPYC), summing to 99 s.", "Our DFT code, r²SCAN+U+rVV10+SOC single point with band energies, 2 runs (22 atoms, 24 k-points): 30 s (bands at 13 k-points) and 35 s (with a search for the band edges over many further k-points) on 16 vCPUs (AMD EPYC).", "Together these used 94 vCPU-minutes."]}}